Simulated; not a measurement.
{"formula": "Ti3NiPt2GaAl2", "space_group": "Amm2", "property": "a calculation that gave no result", "of": {"calculation": "magnetocrystalline anisotropy", "settings": {"functional": "r2SCAN", "self-consistent": false}}, "method": {"name": "magnetocrystalline anisotropy, for the crystal as relaxed in r²SCAN", "program": "dft"}, "caution": "The crystal's structure or ground state is in some doubt; see the notes after the results.", "structure": {"cell": {"a": 3.058, "b": 12.315, "c": 7.153}, "sites": [["Ti", "2a", 0, 0, 0], ["Ti", "4d", 0, 0.1883, 0.4234], ["Ni", "2a", 0, 0, 0.6128], ["Pt", "4e", 0.5, 0.1693, 0.1129], ["Ga", "2b", 0.5, 0, 0.3463], ["Al", "4e", 0.5, 0.1312, 0.7496]], "relaxed_in": "r²SCAN", "starting_structure": "a calculated one from the Open Quantum Materials Database"}, "ground_state": {"method": "r²SCAN", "program": "dft", "energy_above_hull_meV_per_atom": 13, "magnetic_order": "ferrimagnetic", "kind_of_order_is_decided_in_this_method": false}, "notes_on_the_results": {"notes": ["The anisotropy is not settled, since the spins' response to spin–orbit coupling could not be solved.", "The remaining notes are on the crystal's structure and ground state.", "The magnetic order is undecided, since the lowest states are too close to rank with confidence. DFT often gives a metal weak moments that the real one lacks, so this one's may not be real."]}, "run_times": {"this_calculation": ["r²SCAN single point with force-theorem magnetic anisotropy, stopped by an error (9 atoms, 294 k-points, spin-polarised): 56 s on 16 vCPUs (AMD EPYC)."]}}